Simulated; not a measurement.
{"formula": "Rb2Zr(IO3)6", "space_group": "R-3", "property": "band gap under pressure", "method": {"name": "r²SCAN, from cells of slightly less and more volume with the shape and atoms relaxed, at 0 K", "program": "dft", "known_error": "In our tests of r²SCAN on nine mostly stiff crystals without moments, the gap's dE/d ln V was on average 1.0 eV from the measured one and its dE/dP 7 meV per GPa, though a soft crystal's error per GPa can be many times that."}, "notes": ["The slopes leave out spin–orbit coupling, which can change them.", "The remaining notes are on the crystal's structure and ground state.", "The gap in r²SCAN is typically 20 to 30% too narrow, by our tests."], "caution": "Some of these results are doubtful; see the notes after them.", "structure": {"cell": {"a": 11.63, "c": 11.599}, "sites": [["Rb", "6c", 0, 0, 0.3335], ["Zr", "3a", 0, 0, 0], ["I", "18f", 0.0137, 0.3954, 0.7807], ["O", "18f", 0.0434, 0.5781, 0.3564], ["O", "18f", 0.0463, 0.1586, 0.1104], ["O", "18f", 0.0681, 0.5478, 0.122]], "relaxed_in": "r²SCAN", "starting_structure": "a measured one from the Crystallography Open Database"}, "values": {"gap_slope_with_pressure_meV_per_GPa": -76.5, "gap_slope_with_log_volume_eV": 2.0, "least_direct_gap_slope_with_log_volume_eV": 0.76, "hydrostatic_bulk_modulus_GPa": 26.1}, "ground_state": {"method": "r²SCAN", "program": "dft", "energy_above_hull_meV_per_atom": 0, "band_gap_eV": 3.85, "band_gap_with_spin_orbit_eV": 3.8, "magnetic_order": "none"}, "notes_on_the_results": {"notes": ["With 2% less and more volume (steps of 0.02 in ln V), and the shape and atoms relaxed, the pressure changes by +0.55 and −0.49 GPa, which is a bulk modulus of 26.1 GPa. Each 1% of volume changes a by 0.29% and c by 0.43%.", "The r²SCAN gap changes by −40 meV when squeezed and by +40 meV when stretched, so dE/d ln V is 2.00 eV and dE/dP is −76.5 meV per GPa.", "The least direct gap changes by −15 meV when squeezed and by +15 meV when stretched, so its dE/d ln V is 0.76 eV and its dE/dP is −29.3 meV per GPa.", "A slope of under 1 eV in the volume is within the method's error, so even its sign is unsure."]}, "run_times": {"this_property": ["r²SCAN relaxation in a fixed cell, 5 runs (27 atoms, 100 k-points): from 13 s (1 step) to 33 s (7 steps) on 16 vCPUs (AMD EPYC), summing to 1.9 min.", "r²SCAN single point with band energies, 3 runs (27 atoms, 3×3×3 k-mesh, bands at 29 k-points): 9 to 11 s each on 16 vCPUs (AMD EPYC), summing to 29 s.", "Together these used 38 vCPU-minutes."]}}